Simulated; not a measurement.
{"formula": "Sn2S3", "space_group": "Pnma", "property": "Raman spectrum", "method": {"name": "harmonic modes at Γ, from force constants by displacements in r²SCAN+rVV10, and Born charges and Raman tensors by perturbation theory in r²SCAN, with Placzek's formula for a powder's areas at 532 nm and 300 K, off resonance", "program": "The DFT code, with our own scripts for the modes, their symmetries and their areas", "known_error": "In our tests on 40 insulators, half of 110 measured Raman lines were met within 1.4%, and nine in ten within 7%; the line of largest area was the one that is measured strongest in 8 of 10 crystals (whose spectra we took from memory), and no efficiency was set against a measured one."}, "notes": ["Strongest means of largest area. Widths aren't calculated, and a narrow line may stand taller.", "Only a few kinds of bond are examined in naming a mode's motion, so it may also stretch others.", "The values leave out spin–orbit coupling."], "caution": "Some of these results are doubtful; see the notes after them.", "values": {"lines_allowed_by_symmetry": 30, "strongest_line_cm-1": 307, "strongest_line_percent_of_area": 40, "strongest_line_efficiency_1e-9_per_cm_per_sr": 12000, "total_efficiency_1e-9_per_cm_per_sr": 31000, "lines": [{"frequency_cm-1": 48, "symmetry": "Ag", "area_percent_of_strongest": null, "kinetic_energy_and_motion": "Sn 86%"}, {"frequency_cm-1": 52, "symmetry": "B2g", "area_percent_of_strongest": 9, "kinetic_energy_and_motion": "Sn 81%, S 19%"}, {"frequency_cm-1": 53, "symmetry": "B1g", "area_percent_of_strongest": 10, "kinetic_energy_and_motion": "Sn 87%"}, {"frequency_cm-1": 58, "symmetry": "B3g", "area_percent_of_strongest": "<1", "kinetic_energy_and_motion": "Sn 88%"}, {"frequency_cm-1": 64, "symmetry": "Ag", "area_percent_of_strongest": 26, "kinetic_energy_and_motion": "Sn 85%"}, {"frequency_cm-1": 65, "symmetry": "B2g", "area_percent_of_strongest": "<1", "kinetic_energy_and_motion": "Sn 80%, S 20%"}, {"frequency_cm-1": 73, "symmetry": "Ag", "area_percent_of_strongest": 7, "kinetic_energy_and_motion": "Sn 80%, S 20%"}, {"frequency_cm-1": 84, "symmetry": "B1g", "area_percent_of_strongest": "<1", "kinetic_energy_and_motion": "Sn 88%"}, {"frequency_cm-1": 84, "symmetry": "B3g", "area_percent_of_strongest": "<1", "kinetic_energy_and_motion": "Sn 88%"}, {"frequency_cm-1": 87, "symmetry": "B2g", "area_percent_of_strongest": 9, "kinetic_energy_and_motion": "Sn 87%"}, {"frequency_cm-1": 156, "symmetry": "Ag", "area_percent_of_strongest": 3, "kinetic_energy_and_motion": "Sn 76%, S 24%"}, {"frequency_cm-1": 158, "symmetry": "B2g", "area_percent_of_strongest": "<1", "kinetic_energy_and_motion": "Sn 77%, S 23%"}, {"frequency_cm-1": 193, "symmetry": "Ag", "area_percent_of_strongest": 12, "kinetic_energy_and_motion": "S 93%; stretches Sn–S"}, {"frequency_cm-1": 200, "symmetry": "B1g", "area_percent_of_strongest": "<1", "kinetic_energy_and_motion": "S 94%; stretches Sn–S"}, {"frequency_cm-1": 206, "symmetry": "B3g", "area_percent_of_strongest": "<1", "kinetic_energy_and_motion": "S 98%; stretches Sn–S"}, {"frequency_cm-1": 206, "symmetry": "B2g", "area_percent_of_strongest": "<1", "kinetic_energy_and_motion": "S 91%; stretches Sn–S"}, {"frequency_cm-1": 215, "symmetry": "B1g", "area_percent_of_strongest": 4, "kinetic_energy_and_motion": "S 94%; stretches Sn–S"}, {"frequency_cm-1": 216, "symmetry": "B3g", "area_percent_of_strongest": 1, "kinetic_energy_and_motion": "S 91%; stretches Sn–S"}, {"frequency_cm-1": 243, "symmetry": "Ag", "area_percent_of_strongest": 5, "kinetic_energy_and_motion": "S 88%; stretches Sn–S"}, {"frequency_cm-1": 248, "symmetry": "B1g", "area_percent_of_strongest": 4, "kinetic_energy_and_motion": "S 87%; stretches Sn–S"}, {"frequency_cm-1": 249, "symmetry": "B3g", "area_percent_of_strongest": "<1", "kinetic_energy_and_motion": "S 87%; stretches Sn–S"}, {"frequency_cm-1": 259, "symmetry": "B2g", "area_percent_of_strongest": 2, "kinetic_energy_and_motion": "S 89%; stretches Sn–S"}, {"frequency_cm-1": 266, "symmetry": "Ag", "area_percent_of_strongest": 8, "kinetic_energy_and_motion": "S 84%, Sn 16%; stretches Sn–S"}, {"frequency_cm-1": 269, "symmetry": "B2g", "area_percent_of_strongest": "<1", "kinetic_energy_and_motion": "S 81%, Sn 19%; stretches Sn–S"}, {"frequency_cm-1": 288, "symmetry": "Ag", "area_percent_of_strongest": 5, "kinetic_energy_and_motion": "S 77%, Sn 23%; stretches Sn–S"}, {"frequency_cm-1": 293, "symmetry": "B2g", "area_percent_of_strongest": "<1", "kinetic_energy_and_motion": "S 83%, Sn 17%; stretches Sn–S"}, {"frequency_cm-1": 305, "symmetry": "B2g", "area_percent_of_strongest": 1, "kinetic_energy_and_motion": "S 99%"}, {"frequency_cm-1": 307, "symmetry": "Ag", "area_percent_of_strongest": 100, "kinetic_energy_and_motion": "S 99%; stretches Sn–S"}, {"frequency_cm-1": 312, "symmetry": "Ag", "area_percent_of_strongest": 43, "kinetic_energy_and_motion": "S 86%; stretches Sn–S"}, {"frequency_cm-1": 323, "symmetry": "B2g", "area_percent_of_strongest": "<1", "kinetic_energy_and_motion": "S 81%, Sn 19%; stretches Sn–S"}], "optical_modes_by_where_symmetry_allows_them": {"Raman": "10Ag + 5B1g + 10B2g + 5B3g", "infrared": "9B1u + 4B2u + 9B3u", "neither Raman nor infrared": "5Au"}, "mean_electronic_permittivity": 8.61}, "structure": {"cell": {"a": 8.974, "b": 3.758, "c": 14.084}, "sites": [["Sn", "4c", 0.0213, 0.25, 0.1682], ["Sn", "4c", 0.163, 0.25, 0.5517], ["S", "4c", 0.0199, 0.25, 0.3935], ["S", "4c", 0.1633, 0.25, 0.996], ["S", "4c", 0.2844, 0.25, 0.7122]], "relaxed_in": "r²SCAN+rVV10", "starting_structure": "a measured one from the Crystallography Open Database"}, "ground_state": {"method": "r²SCAN+rVV10", "program": "dft", "energy_above_hull_meV_per_atom": 0, "magnetic_order": "none"}, "notes_on_the_results": {"notes": ["Its lines under 50 cm⁻¹ aren't counted among the strongest, in the shares or in the efficiencies. They lie close to the laser's own line, and their areas go nearly as the inverse square of an unsure frequency. As calculated, and in percent of the strongest line above 50 cm⁻¹, the area is 20 at 48 cm⁻¹.", "In the vibration at 307 cm⁻¹, with the largest move of an atom taken as 0.1 Å, the first-order changes of length include −0.01 to +0.09 Å for Sn–S (2.51 to 2.74 Å long, and changing most at 2.57).", "With a least direct gap of only 0.91 eV in r²SCAN+rVV10, the Raman strengths are rough, and in our test a gap of 1.2 eV gave ZnO the wrong strongest line. They grow fast as a gap narrows, so any error in the gap shows in them, and a laser of 2.33 eV that is near the real gap, or above it, gives other strengths, by resonance.", "A separate calculation of its harmonic spectrum, by frozen waves, found no imaginary mode at its own wavevectors.", "The remaining notes are on the crystal's structure and ground state.", "At its size, the gap in r²SCAN+rVV10 is typically 20 to 40% too narrow, by our tests, and can be under half the real one."]}, "run_times": {"this_property": ["r²SCAN+rVV10 finite-difference Γ-point phonons with their ground state (20 atoms, 48 k-points): 3.0 min on 16 vCPUs (AMD EPYC).", "r²SCAN DFPT permittivity and Born charges with their ground state (20 atoms, 48 k-points, further k-points of its own for the field's response): 86 s on 16 vCPUs (AMD EPYC).", "r²SCAN DFPT Raman tensors and χ⁽²⁾ with their ground state (20 atoms, 36 k-points, 165-point k-mesh for the density and further k-points of its own for the field's response): 14 min on 16 vCPUs (AMD EPYC).", "Together these used 4.8 vCPU-hours."]}}